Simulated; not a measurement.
{"material": "P6₃/mmc Tb(10-10) on P6₃mc MoN(10-10)", "family": "joints between two conductors", "design": {"substrate": "MoN", "film": "Tb", "fit": 1}, "method": "One abrupt interface between two stoichiometric slabs in vacuum, at 0 K, with the film strained to the substrate. Indices are on the axes of each space group's standard setting. Each crystal was relaxed beforehand in r²SCAN+rVV10 in VASP. The learned potential PET-MAD ranked its faces and endings, and with D3 chose the arrangement, and but for magnetic metals and some other magnets set the film's thinning and inner displacements and each slab's far face, which DFT holds as they are. r²SCAN+rVV10 in our DFT code (PAW, 480 eV, dipole correction) relaxed up to 6 Å on each side of the interface, and the same atoms of each slab alone, for up to three pairs of endings. The values are those of the pair with the highest work of separation less the cost of its two cuts, which is the potential's less what the bare slabs gain in DFT.", "check_against_measurements": {"summary": "The works were compared with published values for 30 pairs. The 6 pairs of solid elements, whose values rest on estimated surface energies, were 0.27 J/m² off (root mean square), but the 24 of a metal on a carbide, nitride or boride, mostly measured as liquid drops and then raised by 28% (the median by which the solid metals' calculated surface energies exceed their liquids' measured surface tensions), were 1.3 J/m² too high on average, and their differences hardly beat predicting none (1.15 against 1.26 J/m²). The work functions of 41 faces, nearly all of elements, were 0.31 eV off, and 0.11 eV too low on average. Works between other compounds, and the distance, are unchecked. About a fifth of the library was added after this comparison: most of its magnets, ordered alloys and semimetals, every crystal of over 24 atoms, and those with Pr, Nd or a noble gas.", "properties": {"work of separation": {"bar": "missed, with an error in a change of 1.18 J/m², against a bar of 0.45 and 1.44 for predicting no change", "least_change_taken_as_resolved": "1.45 J/m²"}, "contact potential": {"bar": "missed, with an error in a change of 0.41 eV, against a bar of 0.30 and 0.82 for predicting no change", "least_change_taken_as_resolved": "0.45 eV"}}}, "known_limit": "Where our DFT code holds a lanthanide's 4f shell in the core, it uses pslibrary's PAW files with an added f projector. That projector was set by agreement with VASP, so a repeat in VASP isn't wholly independent.", "warnings": ["The 4f electrons of Tb are held in the core, as for a trivalent atom, by pslibrary's PAW files with an added f projector that was set by agreement with VASP.", "Nothing tests how far the two crystals would react in time, or whether this interface could be grown. Other faces, endings or oxygen contents can give very different values."], "substrate": {"formula": "MoN", "space_group": "P6_3mc", "lattice_lengths_A": [5.733, 5.733, 5.637], "face": "(10-10)", "cells_in_the_ending": 1, "outer_planes_before_relaxing": "N₂, Mo₄ at 0.8 Å, N₂ at 1.7 Å, N₂ at 2.5 Å", "on_the_relaxed_bare_face": "each element's outermost atom lies at a depth of 0.0 Å for N and 0.7 Å for Mo", "bare_work_function_eV": 4.42}, "film": {"formula": "Tb", "space_group": "P6_3/mmc", "lattice_lengths_A": [3.636, 3.636, 5.632], "face": "(10-10)", "cells_in_the_ending": 1, "outer_planes_before_relaxing": "Tb, Tb at 1.0 Å", "note": "The lattice lengths are the unstrained crystal's, and the bare levels the strained film's.", "bare_work_function_eV": 3.34}, "fit": "3 cells of Tb(10-10) on 2 of MoN(10-10), with [0001] along [1-210], in 64.6 Å² and 120 atoms; the film is strained by +3.4% and +1.8% in the plane and −1.7% along its normal", "values": {"work_of_separation_J_per_m2": 3.56, "shortest_distance_across_A": 2.12, "contact_potential_eV": -1.08}, "standard_errors": {}, "definitions": {"work_of_separation_J_per_m2": "The energy to part the interface into two relaxed slabs, with the film still strained.", "shortest_distance_across_A": "The shortest distance between an atom of the substrate and one of the film.", "contact_potential_eV": "The film's work function less the substrate's, on the bare faces that join."}, "search": ["the learned potential PET-MAD, with D3's dispersion, relaxed 32 placings of 2 pairs of endings, and has a work of separation of 3.29 J/m² for this one", "MoN ends, before relaxing and in one cell of its face, in N₂, Mo₄ at 0.8 Å, N₂ at 1.7 Å, N₂ at 2.5 Å", "Tb ends, before relaxing and in one cell of its face, in Tb, Tb at 1.0 Å", "the potential has no spin, and was given Y in place of Tb"], "other_endings": ["in the same DFT with MoN ending in another arrangement of the same planes, which ranks 0.01 J/m² behind: contact potential −1.08 eV and work of separation 3.55 J/m², with a bare work function of 4.42 eV for MoN and Tb–N nearest across (its joined cell's furthest atom, of Tb, moved 0.67 Å)", "another pair of endings ties with the first, in this ranking or in the potential's alone, so its values could have come first"], "bonding": "shortest distance across 2.12 Å (Tb–N, the film's atom first); contacts within 1.17 times their covalent radii and 0.7 Å of both atoms' shortest: Tb–N 9.3 per nm² at 2.12–2.56 Å, Tb–Mo 9.3 per nm² at 2.90–3.10 Å", "structure": {"cell_A": [[0.0, 5.733, 0.0], [-11.274, 0.0, 0.0], [0.0, 0.0, 38.4]], "symbols": "N N Mo Mo Mo Mo N N N N Mo Mo Mo Mo N N N N Mo Mo Mo Mo N N N N Mo Mo Mo Mo N N N N Mo Mo Mo Mo N N N N Mo Mo Mo Mo N N N N Mo Mo Mo Mo N N N N Mo Mo Mo Mo N N N N Mo Mo Mo Mo N N N N Mo Mo Mo Mo N N N N Mo Mo Mo Mo N N N N Mo Mo Mo Mo N N Tb Tb Tb Tb Tb Tb Tb Tb Tb Tb Tb Tb Tb Tb Tb Tb Tb Tb Tb Tb Tb Tb Tb Tb", "substrate_atoms": 96, "positions_from_the_learned_potential_A": [[-1.38, 2.86, 6.53], [-1.41, 5.73, 6.52], [-5.73, 4.35, 7.27], [-5.73, 1.38, 7.27], [-2.74, 1.47, 7.28], [-2.74, 4.26, 7.28], [-4.25, 2.86, 7.75], [-4.2, 5.73, 7.75], [-1.39, 4.29, 8.83], [-1.4, 1.43, 8.83], [-2.86, 2.87, 9.53], [-2.84, 5.72, 9.57], [-11.23, 0.0, 9.56], [-5.62, 2.86, 9.65], [-4.2, 4.3, 10.44], [-4.19, 1.43, 10.44], [-1.35, 5.73, 11.25], [-1.53, 2.87, 11.26], [-5.63, 1.55, 12.04], [-5.63, 4.18, 12.04], [-2.81, 4.42, 12.17], [-2.81, 1.32, 12.17], [-4.36, 5.73, 12.94], [-4.18, 2.87, 12.94], [-1.36, 1.43, 13.76], [-1.36, 4.3, 13.76], [-2.81, 0.0, 14.46], [-2.84, 2.87, 14.59], [-0.03, 2.87, 14.59], [-5.63, 0.0, 14.72], [-4.18, 1.43, 15.42], [-4.2, 4.3, 15.41], [-1.36, 2.86, 16.24], [-1.53, 5.72, 16.23], [-5.67, 4.4, 17.04], [-5.65, 1.33, 17.0], [-2.79, 1.52, 17.13], [-2.83, 4.18, 17.08], [-4.34, 2.83, 17.84], [-4.17, 0.01, 17.83], [-1.47, 4.33, 18.72], [-1.29, 1.46, 18.72], [-2.84, 2.81, 19.42], [-2.82, 0.13, 19.45], [-11.25, 5.62, 19.52], [-5.63, 3.08, 19.53], [-4.09, 4.33, 20.18], [-4.25, 1.46, 20.44], [-7.01, 2.86, 6.53], [-7.05, 5.73, 6.52], [-0.09, 4.35, 7.27], [-0.09, 1.38, 7.27], [-8.38, 1.47, 7.28], [-8.38, 4.26, 7.28], [-9.88, 2.86, 7.75], [-9.84, 5.73, 7.75], [-7.03, 4.29, 8.83], [-7.04, 1.43, 8.83], [-8.49, 2.87, 9.53], [-8.48, 5.72, 9.57], [-5.59, 0.0, 9.56], [-11.25, 2.86, 9.65], [-9.84, 4.3, 10.44], [-9.83, 1.43, 10.44], [-6.99, 5.73, 11.25], [-7.16, 2.87, 11.26], [-11.26, 1.55, 12.04], [-11.26, 4.18, 12.04], [-8.45, 4.42, 12.17], [-8.45, 1.32, 12.17], [-10.0, 5.73, 12.94], [-9.82, 2.87, 12.94], [-7.0, 1.43, 13.76], [-7.0, 4.3, 13.76], [-8.45, 0.0, 14.46], [-8.48, 2.87, 14.59], [-5.66, 2.87, 14.59], [-11.26, 0.0, 14.72], [-9.81, 1.43, 15.42], [-9.83, 4.3, 15.42], [-7.01, 2.86, 16.25], [-7.18, 5.73, 16.24], [-0.02, 4.4, 17.05], [-11.26, 1.32, 17.01], [-8.45, 1.53, 17.15], [-8.46, 4.18, 17.11], [-9.98, 2.88, 17.87], [-9.81, 5.7, 17.87], [-7.1, 4.34, 18.74], [-6.97, 1.48, 18.75], [-8.48, 2.8, 19.47], [-8.45, 0.17, 19.51], [-5.59, 5.62, 19.47], [-0.02, 3.05, 19.6], [-9.79, 4.35, 20.58], [-9.99, 1.47, 20.12], [-2.32, 4.34, 31.88], [-0.43, 1.47, 30.89], [-4.19, 4.34, 28.9], [-2.3, 1.47, 27.9], [-2.32, 4.34, 25.67], [-0.48, 1.47, 24.97], [-4.21, 4.34, 22.36], [-2.23, 1.47, 22.01], [-6.07, 4.34, 31.88], [-4.19, 1.47, 30.89], [-7.95, 4.34, 28.9], [-6.06, 1.47, 27.9], [-6.07, 4.34, 25.67], [-4.2, 1.48, 24.92], [-7.92, 4.34, 22.19], [-6.19, 1.47, 21.89], [-9.83, 4.34, 31.88], [-7.95, 1.47, 30.89], [-0.43, 4.34, 28.9], [-9.82, 1.47, 27.9], [-9.81, 4.34, 25.63], [-7.89, 1.48, 24.94], [-0.4, 4.33, 22.4], [-9.82, 1.44, 22.23]], "relaxed_positions_A": [[-1.38, 2.86, 6.53], [-1.41, 5.73, 6.52], [-5.73, 4.35, 7.27], [-5.73, 1.38, 7.27], [-2.74, 1.47, 7.28], [-2.74, 4.26, 7.28], [-4.25, 2.86, 7.75], [-4.2, 5.73, 7.75], [-1.39, 4.29, 8.83], [-1.4, 1.43, 8.83], [-2.86, 2.87, 9.53], [-2.84, 5.72, 9.57], [-11.23, 0.0, 9.56], [-5.62, 2.86, 9.65], [-4.2, 4.3, 10.44], [-4.19, 1.43, 10.44], [-1.35, 5.73, 11.25], [-1.53, 2.87, 11.26], [-5.63, 1.55, 12.04], [-5.63, 4.18, 12.04], [-2.81, 4.42, 12.17], [-2.81, 1.32, 12.17], [-4.36, 5.73, 12.94], [-4.18, 2.87, 12.94], [-1.36, 1.43, 13.76], [-1.36, 4.3, 13.76], [-2.81, 0.0, 14.46], [-2.84, 2.87, 14.59], [-0.03, 2.87, 14.59], [-5.63, 0.0, 14.72], [-4.16, 1.44, 15.43], [-4.19, 4.29, 15.41], [-1.38, 2.85, 16.24], [-1.53, 5.72, 16.24], [-5.63, 4.39, 17.01], [-5.64, 1.32, 17.0], [-2.8, 1.5, 17.19], [-2.8, 4.19, 17.12], [-4.35, 2.83, 17.85], [-4.22, 0.01, 17.85], [-1.42, 4.28, 18.72], [-1.3, 1.44, 18.8], [-2.83, 2.86, 19.4], [-2.81, 0.02, 19.4], [-11.26, 5.58, 19.57], [-5.63, 3.06, 19.54], [-4.11, 4.3, 20.21], [-4.21, 1.43, 20.44], [-7.01, 2.86, 6.53], [-7.05, 5.73, 6.52], [-0.09, 4.35, 7.27], [-0.09, 1.38, 7.27], [-8.38, 1.47, 7.28], [-8.38, 4.26, 7.28], [-9.88, 2.86, 7.75], [-9.84, 5.73, 7.75], [-7.03, 4.29, 8.83], [-7.04, 1.43, 8.83], [-8.49, 2.87, 9.53], [-8.48, 5.72, 9.57], [-5.59, 0.0, 9.56], [-11.25, 2.86, 9.65], [-9.84, 4.3, 10.44], [-9.83, 1.43, 10.44], [-6.99, 5.73, 11.25], [-7.16, 2.87, 11.26], [-11.26, 1.55, 12.04], [-11.26, 4.18, 12.04], [-8.45, 4.42, 12.17], [-8.45, 1.32, 12.17], [-10.0, 5.73, 12.94], [-9.82, 2.87, 12.94], [-7.0, 1.43, 13.76], [-7.0, 4.3, 13.76], [-8.45, 0.0, 14.46], [-8.48, 2.87, 14.59], [-5.66, 2.87, 14.59], [-11.26, 0.0, 14.72], [-9.81, 1.43, 15.43], [-9.82, 4.29, 15.4], [-7.02, 2.85, 16.25], [-7.18, 5.72, 16.23], [0.03, 4.39, 16.98], [-11.27, 1.32, 17.02], [-8.44, 1.51, 17.17], [-8.44, 4.18, 17.12], [-9.97, 2.87, 17.88], [-9.83, 5.69, 17.87], [-7.09, 4.32, 18.74], [-6.96, 1.45, 18.78], [-8.48, 2.77, 19.46], [-8.45, 0.15, 19.47], [-5.61, 5.58, 19.5], [0.0, 3.03, 19.63], [-9.77, 4.3, 20.63], [-9.96, 1.43, 20.12], [-2.31, 4.33, 31.79], [-0.43, 1.46, 30.79], [-4.18, 4.33, 28.81], [-2.3, 1.46, 27.81], [-2.3, 4.33, 25.63], [-0.51, 1.46, 24.89], [-4.17, 4.33, 22.37], [-2.19, 1.44, 21.85], [-6.07, 4.33, 31.79], [-4.19, 1.46, 30.79], [-7.94, 4.33, 28.81], [-6.06, 1.46, 27.81], [-6.06, 4.33, 25.6], [-4.17, 1.46, 24.89], [-7.9, 4.31, 22.15], [-6.14, 1.45, 21.9], [-9.82, 4.33, 31.79], [-7.94, 1.46, 30.79], [-0.42, 4.33, 28.81], [-9.81, 1.46, 27.81], [-9.81, 4.32, 25.55], [-7.86, 1.46, 24.89], [-0.38, 4.3, 22.37], [-9.81, 1.43, 22.23]], "largest_force_eV_per_A": 0.058}, "run_times": ["structure search with the learned potential PET-MAD and D3 (120 atoms): 354 s on 16 vCPUs (AMD EPYC).", "r²SCAN+rVV10 relaxation of a slab in our DFT code, 5 runs (24 to 120 atoms): 57 to 865 s each on 16 vCPUs (AMD EPYC).", "r²SCAN+rVV10 single point of a slab in our DFT code, 5 runs (24 to 120 atoms): 43 to 692 s each on 16 vCPUs (AMD EPYC, Intel Xeon)."]}